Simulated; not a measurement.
{"formula": "Rb2SnW3O12", "space_group": "C2", "property": "spin–orbit splittings at the band edges", "method": {"name": "r²SCAN with spin–orbit coupling", "program": "dft", "known_error": "In our tests on 11 semiconductors with no atom heavier than tellurium, r²SCAN's split-off energies were typically 5% under the measured ones (in Carrier and Wei, arXiv:cond-mat/0403409), while its gaps are usually too narrow, and its spin splittings have had only one test against measurement (Sakano et al., arXiv:1205.3005)."}, "notes": ["The bands, and so the gap, were made self-consistent with spin–orbit coupling, with no atom moved.", "Coordinates of k are in the reciprocal axes of the conventional cell.", "The remaining notes are on the crystal's structure and ground state.", "In a wide-gap oxide of Ti, V, Nb, Ta, Mo or W, the gap in r²SCAN is typically 0 to 15% below the measured edge of absorption, by our tests."], "values": {"r²SCAN_gap_without_the_coupling_eV": 3.4, "r²SCAN_gap_with_the_coupling_eV": 3.33, "valence_top_at": "near k = (0.83, 0.25, −0.21)", "conduction_bottom_at": "near k = (0.5, 0, 0.04)", "valence_spin_splitting_meV": 3, "conduction_spin_splitting_meV": 180}, "structure": {"cell": {"a": 12.47, "b": 7.462, "c": 7.269, "beta": 124.11}, "sites": [["Rb", "4c", 0.1359, 0, 0.382], ["Sn", "2a", 0, 0.4358, 0], ["W", "2b", 0, 0.4799, 0.5], ["W", "4c", 0.2484, 0.2257, 0.9803], ["O", "4c", 0.0671, 0.4354, 0.3297], ["O", "4c", 0.1231, 0.6362, 0.6906], ["O", "4c", 0.1273, 0.2683, 0.6896], ["O", "4c", 0.1306, 0.6317, 0.0653], ["O", "4c", 0.1324, 0.2407, 0.0671], ["O", "4c", 0.1876, 0.948, 0.9395]], "relaxed_in": "r²SCAN", "starting_structure": "a guess, made by putting other elements into another crystal's structure, and relaxing or resizing it with learned potentials"}, "ground_state": {"method": "r²SCAN", "program": "dft", "energy_above_hull_meV_per_atom": 0, "magnetic_order": "none"}, "notes_on_the_results": {"notes": ["Without the coupling, neither edge is a threefold level that lies clear of the other bands, so no split-off energy is given.", "Spins at the valence edge: the band's two branches lie 3.4 meV apart. The edge is a valley away from the k-points at which time reversal makes them meet, so it has no linear coefficient.", "Spins at the conduction edge: the band's two branches lie 185 meV apart, with their spins along [1 0 −1]. The edge is a valley away from the k-points at which time reversal makes them meet, so it has no linear coefficient. Of such points the band comes nearest to the edge at the zone-boundary point k = (1, 0, 0), 44 meV higher, near which its branches part by 2αk, with α of 0.39 eV Å roughly along [1 0 2], 0.06 along [0 1 0], and next to nothing at right angles to both."]}, "run_times": {"this_property": ["r²SCAN+SOC single point with band energies (18 atoms, 36 k-points, with a search for the band edges over many further k-points): 76 s on 16 vCPUs (Intel Xeon)."]}}